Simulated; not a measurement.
{"formula": "BeO", "space_group": "P6_3mc", "property": "a dopant's or impurity's charge states, levels and formation energy", "of": {"defect": "interstitial W"}, "series": ["Guests between the atoms in BeO (P6_3mc)", "W between the atoms in different crystals"], "results": {"r²SCAN": {"method": {"name": "r²SCAN supercell at one k-point, searched from several starting structures in PBEsol, corrected for its size, and set against HSE06's band edges", "program": "VASP 6.6.1 for the supercells and the alignment of the band edges, and our DFT code for the host's permittivities, gap in HSE06 and competing phases, with our own scripts for the search, the relaxations and the size correction", "known_error": "As it's run here, against 10 measured levels of interstitials (all in Si or Ge), this method was 0.08 eV off on average, or 7% of the gap (18% at worst), where guessing mid-gap is 27% off. Any that it didn't find in the gap (2) count as at its edge. That passed our mark. As it's run here, against 33 measured levels of 4d and 5d metals on a site (21 in Si or Ge), this method was 0.18 eV off on average, or 14% of the gap (35% at worst), and mostly too high, where guessing mid-gap is 26% off. Any that it didn't find in the gap (5) count as at its edge. That passed our mark. The tests of the method as it's run here weren't blind: the calculation, and our rules for which values count, were refined after results on those cases had been seen, though nothing was fitted to them. Formation energies were checked only for 8 interstitial 3d metals in Si, and were 0.43 eV (16%) from measured ones on average, and mostly too low.", "formation_energies": "They are VASP's, and aren't shifted to our DFT code's, since no repeat in that code gave one. Only one of the host's elements is set by our DFT code's formation energy of the host. VASP's PAW files here are lighter, and on 247 binary compounds such files' formation energies differed from our DFT code's by 2% on average, but by up to 0.6 eV an ion in oxides."}, "values": {"stable_charges": null, "transition_levels": null, "formation_energy_with_fermi_level_at_valence_band_top_eV": null, "formation_energy_with_fermi_level_in_mid_gap_eV": null}}, "HSE06": {"method": {"name": "HSE06 supercell at one k-point, with the atoms relaxed from where r²SCAN left them after a search in PBEsol, and corrected for its size", "program": "Our DFT code, after the semilocal runs in VASP 6.6.1, with our own scripts for the search, the relaxations and the size correction", "known_error": "As it's run here, against 9 measured levels of interstitials (all in Si or Ge), this method was 0.13 eV off on average, or 12% of the gap (28% at worst), where guessing mid-gap is 26% off. Any that it didn't find in the gap (2) count as at its edge. That missed our pass mark, since it lacked over a fifth of the levels. It gave no value for 1 more. As it's run here, against 33 measured levels of 4d and 5d metals on a site (21 in Si or Ge), this method was 0.12 eV off on average, or 10% of the gap (32% at worst), and mostly too high, where guessing mid-gap is 26% off. Any that it didn't find in the gap (6) count as at its edge. That passed our mark. The tests of the method as it's run here weren't blind: the calculation, and our rules for which values count, were refined after results on those cases had been seen, though nothing was fitted to them."}, "values": {"stable_charges": null, "transition_levels": null}}, "DD-RSH-CAM": {"method": {"name": "DD-RSH-CAM supercell at one k-point, with the atoms relaxed from where r²SCAN left them after a search in PBEsol, and corrected for its size", "program": "Our DFT code, after the semilocal runs in VASP 6.6.1, with our own scripts for the search, the relaxations and the size correction", "known_error": "As it's run here, against 9 measured levels of interstitials (all in Si or Ge), this method was 0.23 eV off on average, or 20% of the gap (54% at worst), and mostly too high, where guessing mid-gap is 26% off. Any that it didn't find in the gap (2) count as at its edge. That missed our pass mark, since it lacked over a fifth of the levels. It gave no value for 1 more. As it's run here, against 31 measured levels of 4d and 5d metals on a site (21 in Si or Ge), this method was 0.17 eV off on average, or 13% of the gap (32% at worst), and mostly too high, where guessing mid-gap is 25% off. Any that it didn't find in the gap (6) count as at its edge. That passed our mark. It gave no value for 2 more. The tests of the method as it's run here weren't blind: the calculation, and our rules for which values count, were refined after results on those cases had been seen, though nothing was fitted to them."}, "values": {"stable_charges": null, "transition_levels": null}}}, "explaining_quantities": {"about": "These are for the first supercell, and the charges that came out stable, except those whose energy is only an estimate. Each functional relaxes from the last one's structure, and stops once it's predicted to gain under 8 meV more (16 in r²SCAN, after its first step), so distances may be a few hundredths of an Å off its own minimum, or still the last one's. One k-point can split bonds that should be equal, by as much as 6% for a soft centre in a narrow gap, and so a splitting of that size doesn't show a real distortion. A guest's move off its site may be false too. Orbitals are Kohn–Sham ones at the supercell's one k-point, which misses the band edges, and count from that functional's own valence-band top with no correction for the cell's charge, so they aren't transition levels. The nearest atoms needn't all be bonded.", "host_band_edges_on_r²SCAN's_structure_with_the_mean_potentials_aligned": {"r²SCAN": {"valence_band_top_eV": 0.0, "conduction_band_bottom_eV": 8.57}, "HSE06": {"valence_band_top_eV": -0.89, "conduction_band_bottom_eV": 8.67}}, "r²SCAN": {"moments_and_shares": "within VASP's atomic spheres", "by_charge": {"+6": {"is_settled": false, "nearest_atoms_Å": {"O": [1.84, 1.84, 1.84, 1.94, 1.95, 1.95]}, "largest_move_of_a_host_atom_Å": 1.06, "the_cell's_moment_μB": 0, "highest_filled_orbital": {"eV": -0.41, "percent_on_the_guest": 0}, "lowest_empty_orbital": {"eV": 2.31, "percent_on_the_guest": 71}}, "+5": {"is_settled": false, "nearest_atoms_Å": {"O": [1.81, 1.92, 1.94, 2.0, 2.0, 2.03]}, "largest_move_of_a_host_atom_Å": 1.05, "the_cell's_moment_μB": 1, "moment_on_the_guest_μB": 0.79, "highest_filled_orbital": {"eV": 1.75, "percent_on_the_guest": 70}, "lowest_empty_orbital": {"eV": 2.73, "percent_on_the_guest": 72}}, "+4": {"is_settled": false, "nearest_atoms_Å": {"O": [1.93, 1.94, 1.94, 2.05, 2.07], "Be": [2.39, 2.4, 2.41]}, "largest_move_of_a_host_atom_Å": 0.99, "the_cell's_moment_μB": 2, "moment_on_the_guest_μB": 1.55, "highest_filled_orbital": {"eV": 2.16, "percent_on_the_guest": 71}, "lowest_empty_orbital": {"eV": 3.02, "percent_on_the_guest": 74}}, "+3": {"is_settled": false, "nearest_atoms_Å": {"O": [1.99, 2.0, 2.09, 2.1, 2.1], "Be": [2.33, 2.35, 2.35, 2.43, 2.43, 2.45]}, "largest_move_of_a_host_atom_Å": 0.97, "the_cell's_moment_μB": 3, "moment_on_the_guest_μB": 2.35, "highest_filled_orbital": {"eV": 3.02, "percent_on_the_guest": 74}, "lowest_empty_orbital": {"eV": 4.91, "percent_on_the_guest": 77}}, "+2": {"is_settled": false, "nearest_atoms_Å": {"O": [2.04, 2.04, 2.05, 2.1, 2.13, 2.14], "Be": [2.14, 2.3, 2.3, 2.39, 2.44, 2.44]}, "largest_move_of_a_host_atom_Å": 0.93, "the_cell's_moment_μB": 2, "moment_on_the_guest_μB": 1.58, "highest_filled_orbital": {"eV": 4.2, "percent_on_the_guest": 70}, "lowest_empty_orbital": {"eV": 5.31, "percent_on_the_guest": 75}}, "+1": {"is_settled": false, "nearest_atoms_Å": {"O": [2.08, 2.09, 2.09, 2.17, 2.17, 2.17], "Be": [2.14, 2.14, 2.16, 2.39, 2.39, 2.4]}, "largest_move_of_a_host_atom_Å": 0.75, "the_cell's_moment_μB": 1, "moment_on_the_guest_μB": 0.79, "highest_filled_orbital": {"eV": 4.49, "percent_on_the_guest": 70}, "lowest_empty_orbital": {"eV": 5.93, "percent_on_the_guest": 75}}, "0": {"is_settled": false, "nearest_atoms_Å": {"Be": [2.08, 2.1, 2.16, 2.23, 2.24, 2.44], "O": [2.08, 2.14, 2.14, 2.14, 2.15, 2.15]}, "largest_move_of_a_host_atom_Å": 0.61, "the_cell's_moment_μB": 0, "highest_filled_orbital": {"eV": 4.97, "percent_on_the_guest": 73}, "lowest_empty_orbital": {"eV": 8.47, "percent_on_the_guest": 27}}, "-2": {"is_settled": false, "nearest_atoms_Å": {"Be": [2.07, 2.08, 2.2, 2.21, 2.39, 2.4, 2.45], "O": [2.15, 2.16, 2.16, 2.17, 2.21]}, "largest_move_of_a_host_atom_Å": 1.29, "the_cell's_moment_μB": 0, "highest_filled_orbital": {"eV": 5.3, "percent_on_the_guest": 72}, "lowest_empty_orbital": {"eV": 8.25, "percent_on_the_guest": 37}}, "-4": {"is_settled": false, "nearest_atoms_Å": {"Be": [1.99, 2.2, 2.21, 2.26, 2.36, 2.37, 2.39, 2.41, 2.42], "O": [2.03, 2.03, 2.24]}, "largest_move_of_a_host_atom_Å": 1.0, "the_cell's_moment_μB": 0, "highest_filled_orbital": {"eV": 5.55, "percent_on_the_guest": 59}, "lowest_empty_orbital": {"eV": 8.08, "percent_on_the_guest": 31}}}}, "HSE06": {"moments_and_shares": "Hirshfeld's and Voronoi's, in our DFT code", "by_charge": {"+5": {"is_settled": false, "nearest_atoms_Å": {"O": [1.8, 1.92, 1.92, 1.97, 1.99, 2.02]}, "largest_move_of_a_host_atom_Å": 1.06, "the_cell's_moment_μB": 1, "moment_on_the_guest_μB": 0.69, "highest_filled_orbital": {"eV": 1.93, "percent_on_the_guest": 55}, "lowest_empty_orbital": {"eV": 4.16, "percent_on_the_guest": 55}}, "+4": {"is_settled": false, "nearest_atoms_Å": {"O": [1.92, 1.93, 1.94, 2.05, 2.07]}, "largest_move_of_a_host_atom_Å": 1.01, "the_cell's_moment_μB": 2, "moment_on_the_guest_μB": 1.35, "highest_filled_orbital": {"eV": 2.26, "percent_on_the_guest": 54}, "lowest_empty_orbital": {"eV": 4.32, "percent_on_the_guest": 58}}, "+3": {"is_settled": false, "nearest_atoms_Å": {"O": [1.99, 1.99, 1.99, 2.09, 2.09, 2.09], "Be": [2.35, 2.35, 2.35, 2.42, 2.43, 2.43]}, "largest_move_of_a_host_atom_Å": 0.98, "the_cell's_moment_μB": 3, "moment_on_the_guest_μB": 2.03, "highest_filled_orbital": {"eV": 3.12, "percent_on_the_guest": 58}, "lowest_empty_orbital": {"eV": 6.22, "percent_on_the_guest": 53}}, "+2": {"is_settled": false, "nearest_atoms_Å": {"O": [2.03, 2.04, 2.04, 2.1, 2.13, 2.14], "Be": [2.15, 2.3, 2.3, 2.39, 2.42, 2.43]}, "largest_move_of_a_host_atom_Å": 0.94, "the_cell's_moment_μB": 2, "moment_on_the_guest_μB": 1.36, "highest_filled_orbital": {"eV": 4.42, "percent_on_the_guest": 50}, "lowest_empty_orbital": {"eV": 6.59, "percent_on_the_guest": 51}}, "+1": {"is_settled": false, "nearest_atoms_Å": {"O": [2.07, 2.08, 2.08, 2.16, 2.16, 2.17], "Be": [2.14, 2.14, 2.16, 2.39, 2.39, 2.4]}, "largest_move_of_a_host_atom_Å": 0.76, "the_cell's_moment_μB": 1, "moment_on_the_guest_μB": 0.68, "highest_filled_orbital": {"eV": 4.79, "percent_on_the_guest": 49}, "lowest_empty_orbital": {"eV": 7.25, "percent_on_the_guest": 51}}, "0": {"is_settled": false, "nearest_atoms_Å": {"Be": [2.08, 2.1, 2.16, 2.22, 2.24, 2.43], "O": [2.09, 2.13, 2.13, 2.15, 2.15, 2.15]}, "largest_move_of_a_host_atom_Å": 0.62, "the_cell's_moment_μB": 0, "highest_filled_orbital": {"eV": 5.23, "percent_on_the_guest": 50}, "lowest_empty_orbital": {"eV": 9.49, "percent_on_the_guest": 7}}, "-2": {"is_settled": false, "nearest_atoms_Å": {"Be": [2.1, 2.2, 2.2, 2.37, 2.4, 2.47], "O": [2.15, 2.15, 2.15, 2.18, 2.19]}, "largest_move_of_a_host_atom_Å": 1.31, "the_cell's_moment_μB": 0, "highest_filled_orbital": {"eV": 5.62, "percent_on_the_guest": 49}, "lowest_empty_orbital": {"eV": 9.28, "percent_on_the_guest": 11}}, "-4": {"is_settled": false, "nearest_atoms_Å": {"Be": [1.98, 2.22, 2.22, 2.27, 2.36, 2.36, 2.38, 2.39, 2.4], "O": [2.02, 2.02, 2.25]}, "largest_move_of_a_host_atom_Å": 1.02, "the_cell's_moment_μB": 0, "highest_filled_orbital": {"eV": 5.87, "percent_on_the_guest": 38}, "lowest_empty_orbital": {"eV": 9.06, "percent_on_the_guest": 17}}}}, "DD-RSH-CAM": {"moments_and_shares": "Hirshfeld's and Voronoi's, in our DFT code", "by_charge": {"+6": {"is_settled": false, "nearest_atoms_Å": {"O": [1.81, 1.82, 1.84, 1.91, 1.93, 1.94]}, "largest_move_of_a_host_atom_Å": 1.07, "the_cell's_moment_μB": 0, "highest_filled_orbital": {"eV": -0.46, "percent_on_the_guest": 0}, "lowest_empty_orbital": {"eV": 5.9, "percent_on_the_guest": 55}}, "+5": {"is_settled": false, "nearest_atoms_Å": {"O": [1.79, 1.91, 1.92, 1.96, 1.98]}, "largest_move_of_a_host_atom_Å": 1.08, "the_cell's_moment_μB": 1, "moment_on_the_guest_μB": 0.71, "highest_filled_orbital": {"eV": 1.96, "percent_on_the_guest": 55}, "lowest_empty_orbital": {"eV": 6.51, "percent_on_the_guest": 55}}, "+4": {"is_settled": false, "nearest_atoms_Å": {"O": [1.91, 1.91, 1.95, 2.03, 2.05]}, "largest_move_of_a_host_atom_Å": 1.02, "the_cell's_moment_μB": 2, "moment_on_the_guest_μB": 1.4, "highest_filled_orbital": {"eV": 2.36, "percent_on_the_guest": 55}, "lowest_empty_orbital": {"eV": 6.64, "percent_on_the_guest": 59}}, "+3": {"is_settled": false, "nearest_atoms_Å": {"O": [1.98, 1.99, 2.0, 2.08, 2.09, 2.09], "Be": [2.36, 2.37, 2.37, 2.42, 2.43, 2.44]}, "largest_move_of_a_host_atom_Å": 1.0, "the_cell's_moment_μB": 3, "moment_on_the_guest_μB": 2.11, "highest_filled_orbital": {"eV": 3.24, "percent_on_the_guest": 60}, "lowest_empty_orbital": {"eV": 8.77, "percent_on_the_guest": 53}}, "+2": {"is_settled": false, "nearest_atoms_Å": {"O": [2.03, 2.05, 2.05, 2.11, 2.13, 2.13], "Be": [2.14, 2.32, 2.32, 2.4, 2.42, 2.43]}, "largest_move_of_a_host_atom_Å": 0.96, "the_cell's_moment_μB": 2, "moment_on_the_guest_μB": 1.41, "highest_filled_orbital": {"eV": 4.92, "percent_on_the_guest": 51}, "lowest_empty_orbital": {"eV": 9.12, "percent_on_the_guest": 51}}, "+1": {"is_settled": false, "nearest_atoms_Å": {"O": [2.07, 2.08, 2.08, 2.16, 2.16, 2.16], "Be": [2.13, 2.14, 2.17, 2.39, 2.39, 2.4]}, "largest_move_of_a_host_atom_Å": 0.78, "the_cell's_moment_μB": 1, "moment_on_the_guest_μB": 0.7, "highest_filled_orbital": {"eV": 5.32, "percent_on_the_guest": 50}, "lowest_empty_orbital": {"eV": 9.68, "percent_on_the_guest": 49}}, "0": {"is_settled": false, "nearest_atoms_Å": {"Be": [2.09, 2.11, 2.16, 2.23, 2.24, 2.43], "O": [2.09, 2.14, 2.14, 2.14, 2.15, 2.15]}, "largest_move_of_a_host_atom_Å": 0.63, "the_cell's_moment_μB": 0, "highest_filled_orbital": {"eV": 5.85, "percent_on_the_guest": 51}, "lowest_empty_orbital": {"eV": 11.7, "percent_on_the_guest": 6}}, "-2": {"is_settled": false, "nearest_atoms_Å": {"Be": [2.07, 2.11, 2.21, 2.21, 2.39, 2.43, 2.49], "O": [2.15, 2.16, 2.16, 2.18, 2.19]}, "largest_move_of_a_host_atom_Å": 1.33, "the_cell's_moment_μB": 0, "highest_filled_orbital": {"eV": 6.25, "percent_on_the_guest": 51}, "lowest_empty_orbital": {"eV": 11.51, "percent_on_the_guest": 11}}, "-4": {"is_settled": false, "nearest_atoms_Å": {"Be": [1.98, 2.23, 2.23, 2.26, 2.34, 2.37, 2.37, 2.4, 2.41], "O": [2.02, 2.02, 2.24]}, "largest_move_of_a_host_atom_Å": 1.01, "the_cell's_moment_μB": 0, "highest_filled_orbital": {"eV": 6.45, "percent_on_the_guest": 39}, "lowest_empty_orbital": {"eV": 11.3, "percent_on_the_guest": 17}}}}}, "structure": {"host": {"relaxed_in": "r²SCAN", "relaxed_by": "our DFT code", "cell": {"a": 2.691, "c": 4.371}, "sites": [["Be", "2b", "1/3", "2/3", 0], ["O", "2b", "1/3", "2/3", 0.3777]], "starting_structure": "a measured one from the Crystallography Open Database"}, "defect_in_r²SCAN": {"supercell_vectors_Å": [[6.727, 6.991, 0.0], [-2.691, 9.321, 0.0], [4.036, 2.33, 8.741]], "the_16_nearest_atoms_from_the_guest_by_charge_Å": {"+6, not settled": [["O", -1.32, -0.76, 1.02], ["O", 1.33, -0.76, 1.02], ["O", 0.02, 1.53, 1.02], ["O", -1.26, 0.74, -1.28], ["O", 0.02, -1.49, -1.25], ["O", 1.31, 0.74, -1.25], ["Be", 1.55, 0.87, 1.67], ["Be", 0.03, -1.8, 1.66], ["Be", -1.57, 0.9, 1.67], ["Be", -1.43, -0.86, -1.81], ["Be", 1.48, -0.85, -1.8], ["Be", 0.04, 1.69, -1.81], ["O", -2.69, 1.57, 0.89], ["O", 0.0, -3.14, 0.92], ["Be", -2.75, 1.6, -0.75], ["Be", 0.02, -3.19, -0.74]], "+5, not settled": [["O", -1.27, -0.72, 1.06], ["O", 1.41, -0.7, 1.1], ["O", 0.1, 1.59, 1.11], ["O", 0.1, -1.5, -1.31], ["O", 1.38, 0.77, -1.22], ["O", -1.22, 0.81, -1.41], ["Be", -1.34, -0.89, -1.78], ["Be", 0.21, -1.74, 1.68], ["Be", -1.4, 1.05, 1.68], ["Be", 1.57, 0.9, 1.68], ["Be", 1.55, -0.8, -1.76], ["Be", 0.18, 1.75, -1.75], ["O", -2.6, 1.62, 0.9], ["Be", -2.66, 1.65, -0.74], ["Be", 0.1, -3.13, -0.73], ["O", 0.09, -3.09, 0.94]], "+4, not settled": [["O", -1.33, -0.77, 1.17], ["O", 1.34, -0.75, 1.18], ["O", 0.03, 1.54, 1.18], ["O", 0.01, -1.54, -1.36], ["O", -1.33, 0.79, -1.37], ["O", 1.35, 0.78, -1.36], ["Be", -1.48, -0.85, -1.67], ["Be", 1.5, -0.86, -1.66], ["Be", 0.01, 1.74, -1.67], ["Be", 0.02, -1.72, 1.71], ["Be", -1.48, 0.88, 1.71], ["Be", 1.49, 0.86, 1.73], ["Be", 0.0, -3.17, -0.67], ["O", -2.67, 1.57, 0.96], ["Be", -2.74, 1.61, -0.68], ["O", 0.0, -3.1, 0.97]], "+3, not settled": [["O", -1.32, -0.77, 1.28], ["O", 0.02, 1.54, 1.28], ["O", 1.35, -0.77, 1.28], ["O", -1.37, 0.81, -1.36], ["O", 0.02, -1.6, -1.35], ["O", 1.4, 0.79, -1.35], ["Be", -1.47, -0.86, -1.6], ["Be", 0.02, 1.72, -1.59], ["Be", 1.5, -0.86, -1.59], ["Be", -1.44, 0.84, 1.77], ["Be", 0.01, -1.67, 1.77], ["Be", 1.46, 0.83, 1.78], ["Be", -2.72, 1.59, -0.63], ["Be", 0.01, -3.16, -0.62], ["Be", 2.76, 1.57, -0.62], ["O", -2.66, 1.55, 1.01]], "+2, not settled": [["O", 0.01, 1.52, 1.36], ["O", -1.36, -0.76, 1.33], ["O", 1.36, -0.76, 1.33], ["O", 0.01, -1.62, -1.33], ["O", -1.44, 0.79, -1.35], ["O", 1.46, 0.78, -1.35], ["Be", 0.02, 1.69, -1.31], ["Be", 1.51, -0.84, -1.51], ["Be", -1.49, -0.84, -1.53], ["Be", 0.0, -1.64, 1.75], ["Be", -1.44, 0.81, 1.79], ["Be", 1.44, 0.81, 1.8], ["Be", -2.73, 1.57, -0.6], ["Be", 0.0, -3.15, -0.6], ["Be", 2.75, 1.56, -0.6], ["O", -2.67, 1.55, 1.04]], "+1, not settled": [["O", -1.35, -0.78, 1.37], ["O", 0.01, 1.57, 1.38], ["O", 1.37, -0.78, 1.37], ["Be", 0.01, 1.7, -1.3], ["Be", 1.48, -0.85, -1.28], ["Be", -1.44, -0.84, -1.37], ["O", 1.46, 0.82, -1.37], ["O", -1.44, 0.86, -1.38], ["O", 0.03, -1.68, -1.38], ["Be", 0.01, -1.63, 1.74], ["Be", -1.41, 0.82, 1.75], ["Be", 1.42, 0.81, 1.75], ["Be", -2.7, 1.58, -0.62], ["Be", 0.01, -3.14, -0.62], ["Be", 2.73, 1.56, -0.62], ["O", -2.67, 1.56, 1.03]], "0, not settled": [["Be", 0.42, -1.96, -0.53], ["O", -1.62, 0.96, 0.9], ["Be", 1.93, 0.62, -0.55], ["O", 1.54, -0.91, -1.16], ["O", -0.33, 1.68, -1.29], ["O", 0.45, -1.84, 1.0], ["O", -1.65, -0.52, -1.28], ["O", 1.84, 0.54, 0.98], ["Be", -1.71, 1.01, -0.85], ["Be", -0.18, 1.54, 1.6], ["Be", -1.46, -0.6, 1.59], ["Be", 1.55, -0.9, 1.65], ["Be", -0.02, 3.07, -0.64], ["Be", -2.72, -1.49, -0.64], ["O", 0.03, 3.05, 1.01], ["Be", 1.36, -0.78, -2.82]], "-2, not settled": [["Be", 1.81, -0.86, -0.51], ["Be", -1.35, -1.19, -1.06], ["O", 1.37, 1.19, -1.17], ["O", -1.54, -0.54, 1.41], ["O", 1.91, -0.35, 0.95], ["O", -1.28, 1.29, -1.18], ["Be", -0.23, -1.45, 1.64], ["O", 0.04, 1.96, 1.01], ["Be", 0.03, 2.1, -0.71], ["Be", -1.35, 1.01, 1.7], ["Be", 1.47, 1.03, 1.6], ["Be", 0.25, -2.39, -0.49], ["O", -0.62, -2.23, -1.79], ["O", -0.03, -2.98, 1.13], ["Be", -1.29, 1.04, -2.77], ["Be", 1.36, 0.99, -2.76]], "-4, not settled": [["Be", -0.02, -1.79, 0.87], ["O", 2.0, 0.35, 0.02], ["O", -2.01, 0.34, -0.05], ["Be", 1.17, -0.16, -1.86], ["Be", -1.22, -0.13, -1.83], ["O", 0.04, 2.24, -0.02], ["Be", -0.01, -1.86, -1.29], ["Be", -1.59, 1.65, 0.58], ["Be", 1.58, 1.67, 0.57], ["Be", -2.09, -1.04, 0.54], ["Be", 2.09, -1.08, 0.51], ["Be", -0.01, 1.8, -1.62], ["O", 0.0, -1.01, 2.47], ["O", -0.02, -0.98, -2.67], ["O", 1.34, 1.5, 2.19], ["O", -1.37, 1.5, 2.19]]}}}, "notes": {"on all the methods": ["Charges from +6 to −4 were calculated, in a supercell of 104 atoms whose images lie 9.7 Å apart. There, at one mean-value k-point, away from Γ, VASP relaxed 30 defect structures with PBEsol, and then, with r²SCAN, the best at each charge that the defect held. A relaxation stops, often at its first step in the second functional, once it is predicted to gain under 4 meV more in the first or 8 meV in the second (16 after its first step), and that gain is counted. One that runs out of steps may have up to 50 meV left. The size correction (after Kumagai and Oba) uses a static permittivity of 6.7 to 7.5 by axis.", "Only its likeliest places were calculated, so a lower one may have been missed.", "A guest that takes a host atom's site, and leaves that atom between the others, can count as this defect too, but the search often misses such forms. The values aren't compared with those of the two as separate defects, which may cost less.", "Only the nearest neighbours are listed, so longer bonds may be left out.", "Every value leaves out spin–orbit coupling, which in r²SCAN hardly changes the host's gap. It is strong in the 5d shell of W, so any level or spin that involves that shell is less sure.", "The host was relaxed with its symmetry kept. On a coarser k-mesh that both codes took, VASP's gap with the supercell's PAW files differs from our DFT code's in HSE06 by +0.000 eV (+0.0%), and in DD-RSH-CAM by −0.006 eV (−0.1%).", "DD-RSH-CAM's share of exact exchange comes from the electronic permittivity in r²SCAN, and wasn't made self-consistent. Fitted to the screening in the random-phase approximation on r²SCAN's bands, its inverse range is 1.55 Å⁻¹.", "The search can miss a lower structure. In the quickest 59 settled defects of a random sample, twelve further random starting structures at each charge that they held lowered the least energy at some Fermi level by over 0.1 eV in 8, in r²SCAN's first supercell, and by up to 1.3 eV (26% of that gap). This record's search had no such random structures.", "To scale any error here, 0.1 eV is 1% of this crystal's gap in HSE06. The tests and other runs of ours that the methods' notes cite mostly used earlier builds of the programs."], "on r²SCAN": ["The band edges are HSE06's, by our DFT code, 9.6 eV apart, with the top placed by VASP. Aligned by the mean electrostatic potential, HSE06's valence-band top lies 0.89 eV below r²SCAN's, and its conduction-band bottom 0.10 eV above r²SCAN's, whose gap is 8.57 eV with the supercell's settings. Unless it is said below, a deep level stays put while those edges move, so its depth changes by that edge's shift.", "The defect's levels aren't settled, since at a charge of +6 a rearrangement reached the far half of the cell. Started from the same rearrangement, the perfect supercell gains nothing that matters in PBEsol, so the rearrangement is the defect's own, and reaches too far for this cell.", "The study goes on without counting those runs of the defect, so none of the numbers below is settled. It takes more than one electron at once (negative U), and there the charge −3 lies 0.19 eV higher.", "At a charge of +4, with two unpaired electrons and 81% of the atoms' spin on one W, it has 6 O at 1.93 to 2.07 Å, and 3 Be atoms have moved 1.0 Å away from it. At a charge of +3, with three unpaired electrons and 82% of the atoms' spin on one W, it has 6 O at 1.99 to 2.10 Å and 5 Be at 2.33 to 2.43 Å, and 3 Be atoms have moved 1.0 Å away from it. At a charge of +5, with one unpaired electron and 79% of the atoms' spin on one W, it has 6 O at 1.81 to 2.03 Å, and 3 Be atoms have moved 1.0 Å away from it. At a charge of +2, with two unpaired electrons and 82% of the atoms' spin on one W, it has 6 O at 2.04 to 2.14 Å and 6 Be at 2.14 to 2.44 Å, and 3 Be atoms have moved 0.7 to 0.9 Å away from it. At a charge of +6, it has 6 O at 1.84 to 1.95 Å, and 3 Be atoms have moved 1.0 to 1.1 Å away from it.", "Where the energy is below zero, the defect would form until it had moved the Fermi level.", "At a charge of +1 the defect can capture a hole from the valence-band top, which frees 4.99 eV. Its luminescence isn't settled, since its levels aren't, so these numbers are only for information. The atoms then move, by 1.2 amu^½ Å in mass-weighted distance, and give 1.30 eV to phonons, so the emission peaks at 3.69 eV. Of that relaxation, 0.51 eV is the correction for the cell's size, mostly for the ions' polarisation beyond it. The motion and its forces are only those within the cell. By the forces that set off that motion, the phonons' mean energy is 106 meV, and so the Huang–Rhys factor is 12. That makes the band 0.87 eV wide at half its height in the cold, and 0.89 eV at 300 K. The two states' parabolas cross 2.6 eV up, which is the classical barrier to capture without light. Any error in HSE06's gap passes into these energies.", "At a charge of +6 at least one starting structure didn't settle, or moved atoms too far out for this cell, and is left out. Where W has a partly filled d or f shell, its levels are less sure, since r²SCAN misplaces such a shell. That near the valence-band top, and at so high a charge, (+6/+5) may not lie in the gap at all, given the error of the correction for the cell's size. At a charge of +6 the correction for the cell's size is 11.1 eV. It takes the charge as a point, and hasn't been tested here at so high a charge, so what rests on that state is less sure than usual. The search stops at a charge of −4, though the defect may have room for more electrons. So a level may be missing, and the formation energy too high where the Fermi level is high.", "These further numbers aren't settled. Another state at a charge of +6 isn't counted, since a rearrangement reached the far half of the cell. If it is counted, then by r²SCAN's own states, at +6, +5, +4, +3, +2, +1, 0, −1, −2, −3 and −4, (+6/+4) lies 1.35 eV above the valence-band top.", "The chemical potentials rest on energies at 0 K in r²SCAN, by our DFT code, of the elements, the host and any competing phases, each relaxed within its symmetry and searched for lower magnetic states in small cells. Those phases were picked from lists of known and predicted crystals by earlier calculations and learned potentials' estimates, so one may have been missed. Unmeasured cells that seem to be only the host with a little of the guest weren't counted."], "on HSE06": ["The defect's levels aren't settled, since at a charge of +6 a rearrangement reached the far half of the cell. Started from the same rearrangement, the perfect supercell gains nothing that matters in PBEsol, so the rearrangement is the defect's own, and reaches too far for this cell. The study goes on without counting those runs of the defect, so none of the numbers below is settled.", "Our DFT code then relaxed the perfect cell and twelve of the defect's structures in HSE06, on the same lattice. The perfect cell's atoms hardly moved. The valence-band top and the gap of 9.56 eV are HSE06's by our DFT code for the crystal's own cell, whose atoms were relaxed likewise, but on a k-mesh and with its symmetry kept. That hardly changed the gap.", "At each structure's end our DFT code searched for a lower electronic state, with the net spin free. The atoms were held in that search, so it can miss a state that is lower only once they have moved. For the states that count it found none more than 0.03 eV lower.", "It takes more than one electron at once (negative U), and there the charge −1 lies 0.79 eV higher. (−2/−4) lies 8.80 eV above the valence-band top and 0.76 eV below the conduction-band bottom. It takes more than one electron at once (negative U), and there the charge −3 lies 0.30 eV higher.", "At a charge of +4, with two unpaired electrons and 67% of the atoms' spin on one W, it has 6 O at 1.92 to 2.07 Å, and 3 Be atoms have moved 1.0 Å away from it. At a charge of +5, with one unpaired electron and 67% of the atoms' spin on one W, it has 6 O at 1.80 to 2.02 Å, and 3 Be atoms have moved 1.0 to 1.1 Å away from it. At a charge of +3, with three unpaired electrons and 68% of the atoms' spin on one W, it has 6 O at 1.99 to 2.09 Å and 6 Be at 2.35 to 2.43 Å, and 3 Be atoms have moved 1.0 Å away from it. At a charge of +2, with two unpaired electrons and 68% of the atoms' spin on one W, it has 6 O at 2.03 to 2.14 Å and 6 Be at 2.15 to 2.43 Å, and 3 Be atoms have moved 0.7 to 0.9 Å away from it. At a charge of +1, with one unpaired electron and 68% of the atoms' spin on one W, it has 6 O at 2.07 to 2.17 Å and 6 Be at 2.14 to 2.40 Å, and 3 Be atoms have moved 0.7 to 0.8 Å away from it.", "The defect's own relaxation in HSE06 gained 0.03 eV at +6, 0.04 eV at +5, 0.02 eV at +4, 0.03 eV at +3, 0.02 eV at +2, 0.01 eV at +1, 0.01 eV at 0, 0.07 eV at −1, 0.02 eV at −2, 0.02 eV at −3 and 0.03 eV at −4.", "At a charge of +1 the defect can capture a hole from the valence-band top, which frees 4.91 eV. Its luminescence isn't settled, since its levels aren't, so these numbers are only for information. The atoms then move, by 1.2 amu^½ Å in mass-weighted distance, and give 1.29 eV to phonons, so the emission peaks at 3.61 eV. Of that relaxation, 0.51 eV is the correction for the cell's size, mostly for the ions' polarisation beyond it. The motion and its forces are only those within the cell. By the forces that set off that motion, the phonons' mean energy is 105 meV, and so the Huang–Rhys factor is 12. That makes the band 0.87 eV wide at half its height in the cold, and 0.88 eV at 300 K. The two states' parabolas cross 2.5 eV up, which is the classical barrier to capture without light. Any error in HSE06's gap passes into these energies.", "At a charge of +6 at least one starting structure didn't settle, or moved atoms too far out for this cell, and is left out. Where W has a partly filled d or f shell, its levels are less sure, since its starting structures and spins come from semilocal functionals, and a hybrid too can misplace such a shell. At a charge of +5 the correction for the cell's size is 6.5 eV. It takes the charge as a point, and hasn't been tested here at so high a charge, so what rests on that state is less sure than usual. The search stops at a charge of −4, though the defect may have room for more electrons. So a level may be missing where the Fermi level is high.", "These further numbers aren't settled. Another state at a charge of +6 isn't counted, since a rearrangement reached the far half of the cell before the hybrid's own relaxation. If it is counted, then by HSE06's own states, at +6, +5, +4, +3, +2, +1, 0, −1, −2, −3 and −4, (+6/+5) lies 1.19 eV above the valence-band top."], "on DD-RSH-CAM": ["The defect's levels aren't settled, since at a charge of +6 a rearrangement reached the far half of the cell. Started from the same rearrangement, the perfect supercell gains nothing that matters in PBEsol, so the rearrangement is the defect's own, and reaches too far for this cell. The study goes on without counting those runs of the defect, so none of the numbers below is settled.", "Our DFT code then relaxed the perfect cell and twelve of the defect's structures in DD-RSH-CAM, on the same lattice. The perfect cell's atoms hardly moved. The valence-band top and the gap of 11.66 eV are DD-RSH-CAM's by our DFT code for the crystal's own cell, whose atoms were relaxed likewise, but on a k-mesh and with its symmetry kept. That narrowed the gap by 0.01 eV. DD-RSH-CAM's share of exact exchange falls from 100% at short range to 34% at long range, which is the inverse of the crystal's electronic permittivity, and is half way between at 0.3 Å.", "At each structure's end our DFT code searched for a lower electronic state, with the net spin free. The atoms were held in that search, so it can miss a state that is lower only once they have moved. For the states that count it found none more than 0.03 eV lower.", "It takes more than one electron at once (negative U), and there the charge −3 lies 0.49 eV higher.", "That puts (+6/+5) 9.37 eV, (+5/+4) 8.33 eV, (+4/+3) 7.55 eV, (+3/+2) 5.43 eV, (+2/+1) 4.57 eV, (+1/0) 3.23 eV, (0/−2) 1.43 eV and (−2/−4) 0.59 eV below HSE06's conduction-band bottom.", "At a charge of +3, with three unpaired electrons and 70% of the atoms' spin on one W, it has 6 O at 1.98 to 2.09 Å and 3 Be at 2.36 Å, and 3 Be atoms have moved 1.0 Å away from it. At a charge of +6, it has 6 O at 1.81 to 1.94 Å, and 3 Be atoms have moved 1.0 to 1.1 Å away from it. At a charge of +2, with two unpaired electrons and 71% of the atoms' spin on one W, it has 6 O at 2.03 to 2.13 Å and 6 Be at 2.14 to 2.43 Å, and 3 Be atoms have moved 0.7 to 1.0 Å away from it.", "The defect's own relaxation in DD-RSH-CAM gained 0.11 eV at +6, 0.13 eV at +5, 0.07 eV at +4, 0.05 eV at +3, 0.03 eV at +2, 0.03 eV at +1, 0.03 eV at 0, 0.09 eV at −1, 0.07 eV at −2, 0.06 eV at −3 and 0.10 eV at −4.", "At a charge of +3 the defect can capture an electron from the conduction-band bottom, which frees 6.05 eV. Its luminescence isn't settled, since its levels aren't, so these numbers are only for information. The atoms then move, by 1.2 amu^½ Å in mass-weighted distance, and give 1.26 eV to phonons, so the emission peaks at 4.79 eV. Of that relaxation, 0.38 eV is the correction for the cell's size, mostly for the ions' polarisation beyond it. The motion and its forces are only those within the cell. By the forces that set off that motion, the phonons' mean energy is 109 meV, and so the Huang–Rhys factor is 12. That makes the band 0.87 eV wide at half its height in the cold, and 0.89 eV at 300 K. The two states' parabolas cross 4.5 eV up, which is the classical barrier to capture without light. Any error in DD-RSH-CAM's gap passes into these energies.", "At a charge of +6 at least one starting structure didn't settle, or moved atoms too far out for this cell, and is left out. Where W has a partly filled d or f shell, its levels are less sure, since its starting structures and spins come from semilocal functionals, and a hybrid too can misplace such a shell. At a charge of +6 the correction for the cell's size is 9.5 eV. It takes the charge as a point, and hasn't been tested here at so high a charge, so what rests on that state is less sure than usual. The search stops at a charge of −4, though the defect may have room for more electrons. So a level may be missing where the Fermi level is high.", "These further numbers aren't settled. Another state at a charge of +6 isn't counted, since a rearrangement reached the far half of the cell before the hybrid's own relaxation. If it is counted, then by DD-RSH-CAM's own states, at +6, +5, +4, +3, +2, +1, 0, −1, −2, −3 and −4, (+6/+4) lies 2.54 eV above the valence-band top."]}, "run_times": ["HSE06 single point, with a search for lower states, in our DFT code, 2 runs (104 to 105 atoms): 123 to 2,327 s each on 8 vCPUs (AMD EPYC, Intel Xeon).", "HSE06 relaxation, with a search for lower states, in our DFT code, 13 runs (104 to 105 atoms): 61 to 2,746 s each on 8 vCPUs (AMD EPYC, Intel Xeon).", "HSE06 band edges of the host in our DFT code, 2 runs (4 atoms): 5 to 6 s each on 16 vCPUs (AMD EPYC).", "HSE06 relaxation of the host's own cell in our DFT code (4 atoms): 7 s on 8 vCPUs (AMD EPYC).", "DD-RSH-CAM single point, with a search for lower states, in our DFT code, 2 runs (104 to 105 atoms): 230 to 1,226 s each on 8 vCPUs (AMD EPYC).", "DD-RSH-CAM relaxation, with a search for lower states, in our DFT code, 13 runs (104 to 105 atoms): 119 to 5,969 s each on 8 vCPUs (AMD EPYC, Intel Xeon).", "DD-RSH-CAM band edges of the host in our DFT code (4 atoms): 6 s on 16 vCPUs (AMD EPYC).", "DD-RSH-CAM relaxation of the host's own cell in our DFT code (4 atoms): 14 s on 8 vCPUs (AMD EPYC).", "DD-RSH-CAM band edges of the host in our DFT code (4 atoms): 28 s on 8 vCPUs (Intel Xeon)."]}